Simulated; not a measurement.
{"formula": "Li2V(CO3)(PO4)", "space_group": "P2_1", "property": "relaxed structure and formation energy", "method": {"name": "r²SCAN+U (U = 1 eV on V)", "program": "dft", "known_error": "On oxides and halides with a U in our tests, it missed measured formation enthalpies by 0.03 eV per atom and volumes by 1% on average. Its competing phases and elements may have used any of our builds. Put on one zero, their energies agreed within 0.13 meV per atom in nine of ten, but about one magnetic run in fifty ended in another state."}, "notes": ["A learned potential took the relaxation's first steps, and DFT finished it. No distortion of lower symmetry was looked for, except any that an order of spins or orbitals brings, so the crystal may be unstable against one.", "The hull is built from a list of measured and predicted phases of these elements, in the same method. Most of those were relaxed by a learned potential and then loosely by DFT, which in a few left the potential's cell as it was.", "The energies of the metals with a U, and of O₂, F₂ and Cl₂, each have a shift that is fitted to measured formation enthalpies.", "A label such as Li1 counts that element's sites, in the structure's order.", "The formation energy is relative to bcc Li, V's fitted energy, graphite, black P (measured enthalpies usually start from red P or else from white P, which lies higher) and O₂'s fitted energy.", "The relaxed crystal is itself among the listed phases, one from the Materials Project.", "In our tests on oxides, the gap in r²SCAN with a U missed measured ones by 0.5 eV on average, and was about as often too wide as too narrow.", "r²SCAN+U can choose the wrong magnetic order, or give one to a crystal that really has none."], "caution": "Some of these results are doubtful; see the notes after them.", "values": {"formation_energy_eV_per_atom": -2.328, "energy_above_hull_meV_per_atom": 25, "band_gap_eV": 1.79, "gap_is_direct": false, "least_direct_gap_eV": 1.86, "density_g_per_cm3": 2.79, "volume_Å3_per_atom": 10.91, "magnetic_order": "ferromagnetic", "kind_of_order_is_decided_in_this_method": false, "net_moment_μB_per_formula_unit": 2.0, "dimensions_of_bonding": 3, "is_polar": true, "nearest_neighbours_Å": {"C–O": 1.25, "P–O": 1.52, "Li–O": 1.89, "V–O": 1.94}, "neighbours": {"Li1": "4 O at 1.89 to 2.14 Å [LiO₄, with angles of 70, 100, 116 and 127°]", "Li2": "5 O at 2.01 to 2.23 Å", "V": "6 O at 1.94 to 2.12 Å [VO₆ octahedron, angles 64 to 105°]", "C": "3 O (1 at 1.25, 1 at 1.30 and 1 at 1.31 Å)", "P": "4 O (1 at 1.52, 1 at 1.53 and 2 at 1.55 Å)", "O1 and O7": "1 C at 1.30 to 1.31 Å, 1 Li at 1.89 to 2.11 Å and 1 V at 1.99 to 2.12 Å", "O2, O4 and O6": "1 P at 1.52 to 1.55 Å, 1 V at 1.94 to 2.07 Å and 1 Li at 2.03 to 2.23 Å", "O3": "1 P at 1.55 Å, 1 V at 2.05 Å and 2 Li at 2.11 and 2.14 Å", "O5": "1 C at 1.25 Å and 2 Li at 1.94 and 2.01 Å"}, "shortest_distances_of_other_pairs_Å": {"Li–V": 3.02, "Li–Li": 3.17}, "lowest_mixture_of_other_formulas": [{"formula": "LiV(CO3)2", "space_group": "R-3", "share_of_atoms": 0.417, "formation_energy_eV_per_atom": -1.974, "structure_is_from": "the Materials Project"}, {"formula": "Li3PO4", "space_group": "Pmn2_1", "share_of_atoms": 0.333, "formation_energy_eV_per_atom": -2.662, "structure_is_from": "the Materials Project"}, {"formula": "VPO4", "space_group": "Cmcm", "share_of_atoms": 0.25, "formation_energy_eV_per_atom": -2.574, "structure_is_from": "the Materials Project"}], "energy_above_that_mixture_meV_per_atom": 25}, "structure": {"cell": {"a": 4.987, "b": 6.343, "c": 8.32, "beta": 95.89}, "sites": [["Li", "2a", 0.2015, 0, 0.1017], ["Li", "2a", 0.2712, 0.284, 0.7258], ["V", "2a", 0.202, 0.4853, 0.3226], ["C", "2a", 0.3285, 0.4952, 0.0458], ["P", "2a", 0.2695, 0.9894, 0.4161], ["O", "2a", 0.0763, 0.4836, 0.0712], ["O", "2a", 0.1346, 0.0094, 0.5711], ["O", "2a", 0.1533, 0.806, 0.3068], ["O", "2a", 0.2089, 0.1812, 0.303], ["O", "2a", 0.4135, 0.4687, 0.9108], ["O", "2a", 0.4257, 0.4576, 0.5449], ["O", "2a", 0.4906, 0.5298, 0.177]], "relaxed_in": "r²SCAN+U (U = 1 eV on V)", "before_relaxation": {"source": "a calculated one from the Materials Project", "space_group": "P2_1", "cell": {"a": 5.088, "b": 6.451, "c": 8.414, "beta": 96.11}, "sites": [["Li", "2a", 0.2128, 0, 0.1007], ["Li", "2a", 0.2698, 0.2874, 0.7234], ["V", "2a", 0.201, 0.4877, 0.324], ["C", "2a", 0.32, 0.4969, 0.0446], ["P", "2a", 0.2695, 0.9923, 0.4173], ["O", "2a", 0.071, 0.4851, 0.0718], ["O", "2a", 0.1375, 0.0133, 0.5722], ["O", "2a", 0.1552, 0.8086, 0.3097], ["O", "2a", 0.2108, 0.1816, 0.3036], ["O", "2a", 0.4013, 0.4701, 0.9092], ["O", "2a", 0.4285, 0.4605, 0.5434], ["O", "2a", 0.4833, 0.5327, 0.1746]]}}, "notes_on_the_results": {"notes": ["Another state ties with parallel spins, which are shown by convention.", "The lowest orders that were compared lie within 1 meV per magnetic atom of each other, so in this method the crystal would order only below about 10 K, if at all, unless other pairs of spins couple more strongly.", "Through its 4 O, Li1 shares an edge with 1 P, and corners with 2 Li (Li–O–Li 97 to 107°), 3 V and 2 C. Through its 5 O, Li2 shares an edge with 1 V, and corners with 2 Li (Li–O–Li 97 to 107°), 2 V, 2 C and 3 P. Through its 6 O, V shares edges with 1 Li and 1 C, and corners with 5 Li and 4 P. Through its 3 O, C shares an edge with 1 V, and corners with 4 Li. Through its 4 O, P shares an edge with 1 Li, and corners with 3 Li and 4 V.", "Another structure of this formula, one from the Materials Project in space group P2_1/m, lies 16 meV per atom above the crystal.", "The magnetic order is undecided, since the lowest states are too close to rank with confidence.", "The gap depends on the order: in r²SCAN+U and on the same k-points, another state, with opposed spins and no net moment, has a gap that is 0.13 eV wider.", "Occupations of the d shells' natural orbitals, out of 1 for each spin, with U = 1 eV on V: V, majority 0.99 × 2, 0.26, 0.20, 0.14 and minority 0.21, 0.18, 0.10, 0.06, 0.05.", "The electrons with a U may settle in several states, and this is the lowest that a search found in this cell.", "The band gap is indirect, from the zone-boundary point k = (0.5, 0, −0.5) to a point near k = (0.12, 0.43, −0.39). Both edges of the gap belong to the majority spin. The least direct gap within one spin lies at a point near k = (0.13, 0, −0.37). Here k is in the reciprocal axes of the conventional cell."]}, "run_times": {"relaxation_and_ground_state": ["The learned potential PET-OMat, first guess at the structure, which DFT may not use (24 atoms): 13 s on 4 vCPUs (AMD EPYC).", "r²SCAN+U single point, 8 runs (24 atoms): from 18 s (24 k-points, light settings) to 54 s (36 k-points, spin-polarised) on 4 vCPUs (Intel Xeon), summing to 4.8 min.", "r²SCAN+U single point, 12 runs (spin-polarised): from 14 s (24 atoms, 24 k-points, light settings) to 3.7 min (48 atoms, 80 k-points) on 16 vCPUs (Intel Xeon), summing to 8.2 min.", "r²SCAN+U search for the lowest filling of the orbitals, 2 runs (24 atoms, 12 k-points, spin-polarised, light settings): 39 s to 1.9 min each on 4 vCPUs (Intel Xeon).", "r²SCAN+U relaxation (24 atoms, 36 k-points, spin-polarised, 8 steps): 36 s on 16 vCPUs (Intel Xeon).", "r²SCAN+U single point with band energies, 2 runs (24 atoms, 160 k-points, spin-polarised): 62 s (bands at 105 k-points) and 80 s (bands at 46 k-points) on 16 vCPUs (Intel Xeon).", "Together these used 3.5 vCPU-hours."]}}